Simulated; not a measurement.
{"formula": "Mn2SnSe4", "space_group": "Pnma", "property": "lattice thermal conductivity", "of": {"temperature_K": 600}, "method": {"name": "the phonons' Boltzmann equation with three-phonon, four-phonon and isotope scattering but none by spins, and wave-like tunnelling between branches, on forces from r²SCAN+rVV10", "program": "The DFT code, phono3py 4.13 and FourPhonon 1.3, with our own scripts for the force constants", "known_error": "In our tests near 300 K, some in PBEsol, crystals that were too anharmonic for this method or had imaginary modes came out at 0.3 to 4 times the measured value."}, "notes": ["The crystal is taken as perfectly ordered, and any mixing of its elements on one kind of site, as in a solid solution, would usually lower the conductivity, and greatly if their masses differ widely.", "The forces are those of the antiferromagnetic state that was calculated, at 0 K. Heat that the spins carry is left out, and so is their scattering of phonons. That scattering would lower the lattice's part, above all where the spins are disordered. In our test at 300 K, MnF₂, MnO and MnTe, and NiO and Fe₂O₃ with a U, came out at 0.7 to 1.4 times their measured conductivities, but Cr₂O₃ at 3.4 times.", "An element's sites are numbered in the order in which the structure lists them.", "Wavevectors q are in the reciprocal axes of the conventional cell.", "The values leave out spin–orbit coupling.", "The remaining notes are on the crystal's structure and ground state.", "Without a U, the gap in r²SCAN+rVV10 of a compound with moments on an open d shell can be several times too narrow.", "r²SCAN+rVV10 can choose the wrong magnetic order, or give one to a crystal that really has none."], "caution": "Some of these results are doubtful; see the notes after them.", "values": {"conductivity_W_per_m_K": null}, "structure": {"cell": {"a": 13.452, "b": 7.789, "c": 6.496}, "sites": [["Mn", "4a", 0, 0, 0], ["Mn", "4c", 0.2309, 0.25, 0.5009], ["Sn", "4c", 0.4116, 0.25, 0.0801], ["Se", "4c", 0.081, 0.25, 0.244], ["Se", "4c", 0.4078, 0.25, 0.694], ["Se", "8d", 0.1701, 0.0019, 0.7626]], "relaxed_in": "r²SCAN+rVV10", "starting_structure": "a calculated one from the Materials Project"}, "ground_state": {"method": "r²SCAN+rVV10", "program": "dft", "energy_above_hull_meV_per_atom": 35, "magnetic_order": "antiferromagnetic"}, "notes_on_the_results": {"notes": ["The conductivity isn't settled, since at 600 K the calculated widths of its phonons are on average 8.9% of their frequencies, and we trust this perturbation theory only up to 8%. The fitted force constants give no imaginary phonon.", "The solution itself came to 0.72 W/(m K), as a mean over directions. That and the figures below may be far off, and count as no values. In our tests, crystals that were too anharmonic mostly came out at 0.4 to 0.9 times their measured conductivities, but CuI at 4 times. The force constants were fitted to the forces in 50 randomly displaced supercells, with Born charges found by perturbation theory with PBEsol+U, on the crystal as relaxed in that, with a U of 3.9 eV on Mn.", "By direction, the solution came to 0.55 W/(m K) along a, 0.74 along b and 0.87 along c.", "The heat capacity is 1.69 MJ/(m³ K). In displacements as large as classical thermal motion's, the cubic forces are 29% of the harmonic ones. The strongest bonds set that figure, which says little of a loosely held atom. Over all the modes, most of which carry little heat, the phonons' widths are on average 8.9% of their frequencies. Four-phonon collisions make 17% of the scattering of those that carry the heat.", "Half of the heat is carried by phonons below 32 cm⁻¹, and nine tenths below 75, in a spectrum that reaches 268. Half is carried by free paths of over 11 nm, in modes that hold 0.57% of the heat capacity. Half is carried by phonons that are faster than 1.9 km/s, and half by those that live longer than 4.3 ps. These medians follow whichever modes still carry the heat, so more scattering can raise them.", "By frequency, in steps of 20 cm⁻¹ from zero, the shares of the heat are 16, 50, 18, 6, 3 and 2%, with 5% above 120. By branch, counted from the lowest at each wavevector, the first 6 carry 16, 29, 18, 4, 10 and 1%, and the other 78 together 21%.", "These are the 8 modes with the largest shares of the heat on this mesh of 189 wavevectors, each with its number of equivalent wavevectors, its frequency, speed and lifetime, and their joint share: branch 3 at q = (0, 0, 1/9), ×2, 27 cm⁻¹, 4.6 km/s, 19 ps, 8.0%; branch 2 at q = (0, 1/7, 1/9), ×4, 20 cm⁻¹, 2.3 km/s, 26 ps, 5.5%; branch 2 at q = (1/3, 0, 1/9), ×4, 23 cm⁻¹, 2.2 km/s, 17 ps, 4.3%; branch 3 at q = (0, 1/7, 0), ×2, 23 cm⁻¹, 3.6 km/s, 12 ps, 3.6%; branch 2 at q = (1/3, 1/7, 1/9), ×8, 26 cm⁻¹, 2.1 km/s, 8.3 ps, 3.2%; branch 3 at q = (0, 1/7, 1/9), ×4, 32 cm⁻¹, 3.8 km/s, 4.8 ps, 2.8%; branch 5 at q = (1/3, 0, 1/9), ×4, 38 cm⁻¹, 3.5 km/s, 4.3 ps, 2.7%; branch 5 at q = (1/3, 1/7, 0), ×4, 37 cm⁻¹, 3.2 km/s, 4.1 ps, 2.2%. The modes nearest Γ also stand for the longer waves that the mesh misses, so their shares, and those of the lowest frequencies, depend on the mesh. The four-phonon rates are sampled at random, so the lifetime and share of a mode that is scattered mostly that way can be far off.", "It would be 14% higher without four-phonon scattering, the same with one isotope of each element, and the same by relaxation times. Tunnelling between modes gives 37% of it, or 0.26 W/(m K), which is left out of the shares of the heat above. Our own correction for the longest sound waves, which phono3py's mesh samples poorly, gives 10% of the conductivity. In grains of 100 nm, whose walls scatter every phonon, it is 0.65 W/(m K), or 90% as much. That includes 0.26 W/(m K) of tunnelling, which was calculated again with the walls' scattering added to the modes' widths. Of the heat in those grains, tunnelling aside, half is carried below 35 cm⁻¹ and nine tenths below 84, and the lowest three branches carry 59%. With tunnelling, the conductivity within such a grain is 0.51 W/(m K) along a, 0.67 along b and 0.75 along c. Tunnelling isn't calculated again for the mean values without four-phonon scattering and with one isotope of each element, but is held at 0.26 W/(m K).", "By the fitted force constants, the lowest optical mode at Γ is 35 cm⁻¹, moving the atoms mostly along b, with 54% of its kinetic energy on Se (24% on Se1 and 18% on Se3), 24% on Mn (21% on Mn1) and 22% on Sn; and the lowest mode of the waves that double the cell, at q = (1/2, 0, 0), is 22 cm⁻¹, moving the atoms mostly along b, with 57% of its kinetic energy on Se (27% on Se3 and 16% on Se1), 22% on Sn and 21% on Mn (12% on Mn1). Under 40 cm⁻¹ the fit can be off by tens of cm⁻¹, and can hide a weak instability. A mode can be low because its atoms are heavy, so these shares needn't show which atom is held most loosely.", "At 600 K its phonons are strongly damped. Heat then also shifts their frequencies, which is left out, and can change the value by a third or more.", "A separate calculation of its harmonic spectrum, by frozen waves, found no imaginary mode at its own wavevectors."]}, "run_times": {"this_property": ["Drawing of randomly displaced supercells: 3 s on 4 vCPUs (AMD EPYC).", "r²SCAN+rVV10 single point, 54 runs (spin-polarised): from 43 s (84 atoms, 3 k-points) to 4.0 min (140 atoms, 3 k-points) on 16 vCPUs, summing to 1.7 h.", "PBEsol+U single point (28 atoms, 18 k-points, spin-polarised): 24 s on 4 vCPUs (AMD EPYC).", "PBEsol+U single point, 2 runs (28 atoms, spin-polarised): 23 s (72 k-points) and 25 s (64 k-points) on 16 vCPUs (AMD EPYC).", "PBEsol+U relaxation (28 atoms, 36 k-points, spin-polarised, 6 steps): 39 s on 16 vCPUs (AMD EPYC).", "PBEsol+U single point with band energies, 3 runs (28 atoms, 72 k-points, spin-polarised): from 33 s (bands at 10 k-points) to 1.8 min (bands at 94 k-points) on 16 vCPUs (AMD EPYC), summing to 3.5 min.", "PBEsol+U DFPT permittivity and Born charges with their ground state (28 atoms, 72 k-points, further k-points of its own for the field's response, spin-polarised): 20 min on 16 vCPUs (AMD EPYC).", "phono3py and FourPhonon, phonon Boltzmann transport with three-phonon scattering and randomly sampled four-phonon processes, after a fit of force constants to given forces (28 atoms, 189 three-phonon q-points): 5.9 min on 16 vCPUs (AMD EPYC).", "Together these used 35 vCPU-hours."]}}